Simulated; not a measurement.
{"material": "amorphous Ga₀.₈Ta₀.₂O₁.₇ on InAs", "family": "amorphous insulators on silicon, germanium and other cubic channels", "design": {"channel": "InAs", "host": "Ga", "guest": "Ta", "share": 0.2, "nitrogen": 0}, "what": "one periodic stack of amorphous Ga₀.₈Ta₀.₂O₁.₇ and InAs(001), with two interfaces", "formula": "Ga51In48Ta13As40O121", "method": "A stack is periodic, with two abrupt interfaces on InAs(001), and has no native oxide, interlayer, hydrogen or fixed charge. Both of the channel's faces end in In. The insulator has just enough extra anions to take the electrons of the faces' cut bonds. The insulator was melted and quenched between the faces by the learned potential PET-MAD, with every mass set to 25 u, under restraints that keep the channel whole, its back bonds free of anions, the anions apart and the film unpolarised. Then r²SCAN relaxed it for up to about eight steps at one k-point, with the channel's inner planes held, and lined up the two sides by the potentials at their atoms. The insulator's edges are medians over 6 cells of the glass alone, which PET-MAD quenched and r²SCAN relaxed. They are from PBE0 with 1/ε∞ of exact exchange, in one snapshot of PET-MAD's zero-point and 300 K vibrations. The channel's edges are HSE06's at r²SCAN's lattice, with the valence edge raised as spin–orbit coupling raises r²SCAN's. The code is our DFT code, but for the channel's lattice and spin–orbit shift and the glass's ε∞, which are VASP's.", "check_against_measurements": {"summary": "This method failed its check, against internal photoemission from one group on 12 channels and photoemission from seven groups on silicon. Between channels, a change in the insulator's conduction edge over the channel's valence edge was 0.68 eV off (root mean square), where 0.5 was allowed and predicting no change gives 0.70. A change of insulator was 0.69 eV off for electrons, against 0.64, and 0.87 for holes, against 0.92. Without silica, both were about twice as far off as predicting no change. Against internal photoemission, the conduction edges of insulators other than silica lay 0.5 eV too low on silicon, on average, and 0.5 eV too high on germanium. Barriers for holes were 0.7 eV too high on average, and Al₂O₃'s and HfO₂'s on silicon 0.9 to 2.3 eV too high. Nine of the alloy channels weren't compared, SiGe among them. The channel's gap, which the barrier for electrons subtracts, is unchecked, as are the density, the permittivity and the bonds.", "properties": {}}, "caveats": ["The potential feels no long-range field, and it sets where the ions near the interface end up, and so the interface's dipole. Melting eight pairs again in r²SCAN moved their mean barriers by up to 0.7 eV, and the standard errors leave that out.", "A stack has a gap if r²SCAN gives it over 0.3 eV at its one k-point. The others are averaged in, and the mean is unsound if they are the majority.", "By our own rule, a cell is partly crystallised if its cations' strongest Bragg peak is over half a perfect crystal's. Glassy ones have 0.15 to 0.4 of it, and some lie between.", "The hybrid's gaps of these glasses can miss those of real films by about 2 eV either way. Silica's is 9.9 eV against a measured 8.9 (Afanas'ev and Stesmans, 2000)."], "this_stack": {"electron_barrier_ev": 1.893, "hole_barrier_ev": 3.352, "r2scan_gap_at_one_k_point_ev": 1.296}, "mean_of_all_stacks": {"electron_barrier_ev": 2.05, "hole_barrier_ev": 3.192, "percent_with_a_gap": 100.0}, "partly_crystallised": false, "strongest_bragg_peak_of_the_cations": 0.226, "mean_atom_of_the_channel_faces": {"bonds_to_insulator_anions": 2.625, "bonds_to_insulator_cations": 0.438, "bonds_along_the_face": 0.0, "share_with_under_four_bonds": 0.0}, "largest_force_left_ev_angstrom": 0.241, "quench_ps": 14.7, "structure_from_learned_potential": {"lattice_angstrom": [[12.219, 0.0, 0.0], [0.0, 12.219, 0.0], [0.0, 0.0, 34.498]], "sites_fractional": [["In", 0.0043, 0.9909, 0.4406], ["In", 0.2125, 0.2205, 0.4344], ["In", 0.9879, 0.498, 0.437], ["In", 0.2096, 0.7327, 0.43], ["In", 0.5284, 0.0024, 0.4508], ["In", 0.7567, 0.2515, 0.439], ["In", 0.5111, 0.5118, 0.4447], ["In", 0.7628, 0.7566, 0.4463], ["As", 0.1206, 0.3772, 0.3949], ["As", 0.3795, 0.1176, 0.4029], ["As", 0.1195, 0.8825, 0.3888], ["As", 0.3733, 0.6236, 0.3999], ["As", 0.6231, 0.3765, 0.3989], ["As", 0.8766, 0.1186, 0.3976], ["As", 0.63, 0.8743, 0.4015], ["As", 0.8679, 0.6292, 0.3963], ["In", 0.9958, 0.2465, 0.3529], ["In", 0.2602, 0.0079, 0.3527], ["In", 0.9942, 0.7456, 0.3516], ["In", 0.252, 0.4998, 0.353], ["In", 0.4973, 0.2477, 0.3564], ["In", 0.7478, 0.9985, 0.3542], ["In", 0.5014, 0.7522, 0.3556], ["In", 0.7455, 0.4986, 0.3542], ["As", 0.125, 0.125, 0.3099], ["As", 0.375, 0.375, 0.3099], ["As", 0.125, 0.625, 0.3099], ["As", 0.375, 0.875, 0.3099], ["As", 0.625, 0.125, 0.3099], ["As", 0.875, 0.375, 0.3099], ["As", 0.625, 0.625, 0.3099], ["As", 0.875, 0.875, 0.3099], ["In", 0.0, 0.0, 0.2656], ["In", 0.25, 0.25, 0.2656], ["In", 0.0, 0.5, 0.2656], ["In", 0.25, 0.75, 0.2656], ["In", 0.5, 0.0, 0.2656], ["In", 0.75, 0.25, 0.2656], ["In", 0.5, 0.5, 0.2656], ["In", 0.75, 0.75, 0.2656], ["As", 0.125, 0.375, 0.2214], ["As", 0.375, 0.125, 0.2214], ["As", 0.125, 0.875, 0.2214], ["As", 0.375, 0.625, 0.2214], ["As", 0.625, 0.375, 0.2214], ["As", 0.875, 0.125, 0.2214], ["As", 0.625, 0.875, 0.2214], ["As", 0.875, 0.625, 0.2214], ["In", 0.0, 0.25, 0.1771], ["In", 0.25, 0.0, 0.1771], ["In", 0.0, 0.75, 0.1771], ["In", 0.25, 0.5, 0.1771], ["In", 0.5, 0.25, 0.1771], ["In", 0.75, 0.0, 0.1771], ["In", 0.5, 0.75, 0.1771], ["In", 0.75, 0.5, 0.1771], ["As", 0.125, 0.125, 0.1328], ["As", 0.375, 0.375, 0.1328], ["As", 0.125, 0.625, 0.1328], ["As", 0.375, 0.875, 0.1328], ["As", 0.625, 0.125, 0.1328], ["As", 0.875, 0.375, 0.1328], ["As", 0.625, 0.625, 0.1328], ["As", 0.875, 0.875, 0.1328], ["In", 0.9984, 0.0006, 0.0901], ["In", 0.2499, 0.2512, 0.0897], ["In", 0.994, 0.5068, 0.0898], ["In", 0.2433, 0.7537, 0.0874], ["In", 0.4994, 0.0016, 0.0891], ["In", 0.7376, 0.2579, 0.0883], ["In", 0.5007, 0.5028, 0.0874], ["In", 0.743, 0.7526, 0.0861], ["As", 0.1372, 0.3945, 0.0498], ["As", 0.3645, 0.1176, 0.0457], ["As", 0.1152, 0.8799, 0.0435], ["As", 0.3751, 0.6308, 0.0434], ["As", 0.6271, 0.3852, 0.0381], ["As", 0.8633, 0.1217, 0.0483], ["As", 0.6305, 0.8965, 0.042], ["As", 0.8545, 0.6058, 0.0443], ["In", 0.9965, 0.2629, 0.0201], ["In", 0.2352, 0.0096, 0.9945], ["In", 0.9652, 0.7578, 0.0103], ["In", 0.2497, 0.5171, 0.9959], ["In", 0.4667, 0.27, 0.0076], ["In", 0.79, 0.9946, 0.9912], ["In", 0.4786, 0.7906, 0.0058], ["In", 0.7754, 0.4669, 0.9829], ["O", 0.5648, 0.4101, 0.5941], ["O", 0.1635, 0.8479, 0.4808], ["Ta", 0.2806, 0.276, 0.9363], ["Ga", 0.2375, 0.0071, 0.7916], ["Ta", 0.4264, 0.4848, 0.7696], ["Ga", 0.0229, 0.5792, 0.8476], ["Ga", 0.3227, 0.7883, 0.9423], ["O", 0.3021, 0.7654, 0.5347], ["O", 0.6073, 0.6623, 0.6923], ["Ga", 0.515, 0.6829, 0.6038], ["O", 0.7761, 0.0158, 0.7499], ["O", 0.2409, 0.5457, 0.5169], ["O", 0.698, 0.5369, 0.542], ["O", 0.4853, 0.6108, 0.4976], ["Ta", 0.7242, 0.0273, 0.6143], ["O", 0.3287, 0.6093, 0.7765], ["O", 0.1261, 0.2817, 0.9371], ["O", 0.2937, 0.4097, 0.6229], ["O", 0.3173, 0.6403, 0.8645], ["O", 0.3948, 0.0569, 0.6747], ["Ga", 0.1755, 0.9509, 0.8853], ["O", 0.7455, 0.8026, 0.8321], ["Ga", 0.1037, 0.9217, 0.7211], ["Ga", 0.0299, 0.7606, 0.4876], ["Ga", 0.6513, 0.871, 0.5385], ["O", 0.2676, 0.6521, 0.9494], ["O", 0.5385, 0.798, 0.5662], ["O", 0.1367, 0.5009, 0.9498], ["Ga", 0.7809, 0.2114, 0.9261], ["O", 0.5556, 0.9072, 0.7233], ["O", 0.6109, 0.9899, 0.5086], ["O", 0.3959, 0.9079, 0.475], ["O", 0.5496, 0.0027, 0.6158], ["O", 0.2414, 0.054, 0.5148], ["Ga", 0.3534, 0.1161, 0.554], ["Ga", 0.4815, 0.3216, 0.52], ["O", 0.5166, 0.9825, 0.921], ["O", 0.1077, 0.6096, 0.8012], ["O", 0.2254, 0.1721, 0.7975], ["Ga", 0.1023, 0.5756, 0.5386], ["O", 0.9803, 0.7405, 0.9501], ["O", 0.1036, 0.105, 0.8905], ["Ga", 0.5775, 0.363, 0.9237], ["Ga", 0.5712, 0.5244, 0.6777], ["Ga", 0.9077, 0.1936, 0.5774], ["O", 0.6711, 0.7558, 0.9171], ["Ga", 0.9993, 0.8735, 0.9261], ["Ta", 0.0061, 0.4705, 0.7637], ["O", 0.7542, 0.364, 0.8385], ["O", 0.5685, 0.7076, 0.783], ["O", 0.4729, 0.7566, 0.945], ["O", 0.1566, 0.7862, 0.7395], ["Ga", 0.6366, 0.6276, 0.5056], ["O", 0.4866, 0.494, 0.7214], ["O", 0.705, 0.1079, 0.9574], ["O", 0.3747, 0.3785, 0.5523], ["O", 0.7018, 0.7645, 0.5052], ["Ga", 0.5727, 0.1124, 0.929], ["O", 0.8929, 0.3771, 0.4647], ["O", 0.1604, 0.9805, 0.6792], ["Ga", 0.7125, 0.2126, 0.844], ["Ga", 0.6654, 0.123, 0.754], ["O", 0.1357, 0.9568, 0.9408], ["O", 0.2928, 0.1346, 0.9519], ["O", 0.5637, 0.5038, 0.9407], ["O", 0.8117, 0.8271, 0.9868], ["O", 0.6488, 0.1573, 0.8037], ["O", 0.7238, 0.3479, 0.9392], ["O", 0.9855, 0.605, 0.7406], ["O", 0.921, 0.1623, 0.7727], ["Ga", 0.1865, 0.5146, 0.6382], ["O", 0.9635, 0.8195, 0.7935], ["Ga", 0.1846, 0.1754, 0.8504], ["O", 0.8519, 0.2044, 0.8697], ["Ga", 0.4961, 0.1323, 0.6403], ["Ta", 0.0423, 0.1131, 0.9418], ["O", 0.1897, 0.2086, 0.648], ["O", 0.744, 0.7941, 0.7319], ["O", 0.2934, 0.8238, 0.807], ["O", 0.9495, 0.4149, 0.897], ["O", 0.6655, 0.5978, 0.4548], ["O", 0.1961, 0.2975, 0.4901], ["O", 0.9483, 0.9271, 0.7236], ["Ta", 0.9284, 0.3331, 0.8535], ["O", 0.9532, 0.4628, 0.8169], ["O", 0.626, 0.3128, 0.5172], ["O", 0.7344, 0.9114, 0.5797], ["O", 0.0935, 0.9983, 0.7701], ["O", 0.3601, 0.9629, 0.5631], ["O", 0.6953, 0.1251, 0.5657], ["Ga", 0.6448, 0.6063, 0.917], ["Ga", 0.3568, 0.7829, 0.8525], ["O", 0.3174, 0.9555, 0.7495], ["O", 0.2791, 0.1931, 0.7199], ["O", 0.9923, 0.1978, 0.5321], ["Ga", 0.3771, 0.3775, 0.8639], ["O", 0.9344, 0.3958, 0.9844], ["O", 0.5084, 0.7975, 0.8602], ["O", 0.0619, 0.2748, 0.8428], ["O", 0.3268, 0.4388, 0.8193], ["O", 0.2944, 0.8537, 0.895], ["O", 0.4179, 0.5965, 0.5755], ["O", 0.4957, 0.2706, 0.6764], ["Ta", 0.6976, 0.4882, 0.5923], ["O", 0.0104, 0.4474, 0.538], ["O", 0.5519, 0.4729, 0.7977], ["O", 0.1055, 0.5396, 0.592], ["Ga", 0.4396, 0.996, 0.7223], ["O", 0.6524, 0.19, 0.8918], ["O", 0.2394, 0.024, 0.8442], ["Ga", 0.2301, 0.2773, 0.7616], ["Ga", 0.2466, 0.5718, 0.8238], ["O", 0.9245, 0.8488, 0.4656], ["Ga", 0.5508, 0.8439, 0.9108], ["O", 0.8998, 0.3874, 0.742], ["Ga", 0.651, 0.2827, 0.675], ["Ga", 0.8993, 0.3137, 0.512], ["Ta", 0.9294, 0.01, 0.7758], ["O", 0.649, 0.1645, 0.642], ["O", 0.005, 0.2792, 0.6073], ["Ga", 0.0569, 0.2758, 0.6586], ["Ta", 0.5962, 0.7611, 0.7324], ["O", 0.7553, 0.9565, 0.662], ["O", 0.5148, 0.1224, 0.7401], ["O", 0.6195, 0.1453, 0.4579], ["O", 0.1451, 0.5219, 0.8675], ["Ta", 0.6493, 0.1555, 0.5157], ["O", 0.4948, 0.244, 0.9446], ["O", 0.2236, 0.2044, 0.562], ["Ga", 0.3685, 0.6833, 0.6693], ["O", 0.9231, 0.6775, 0.8561], ["O", 0.8538, 0.4999, 0.6099], ["O", 0.3764, 0.3368, 0.7575], ["O", 0.3332, 0.8725, 0.9863], ["Ta", 0.2881, 0.9026, 0.5107], ["Ga", 0.0276, 0.4038, 0.9432], ["O", 0.9242, 0.2112, 0.9427], ["O", 0.0949, 0.1215, 0.4635], ["Ga", 0.047, 0.7208, 0.7683], ["O", 0.6757, 0.426, 0.6618], ["O", 0.4295, 0.7829, 0.632], ["O", 0.0503, 0.8705, 0.8745], ["O", 0.4132, 0.391, 0.4771], ["O", 0.0275, 0.6994, 0.5343], ["O", 0.4048, 0.7438, 0.7174], ["O", 0.7949, 0.199, 0.497], ["Ga", 0.1359, 0.1719, 0.5157], ["Ga", 0.6198, 0.7238, 0.833], ["Ga", 0.817, 0.7477, 0.94], ["O", 0.6437, 0.5916, 0.8613], ["Ga", 0.8794, 0.2423, 0.7288], ["O", 0.8562, 0.8512, 0.9008], ["Ta", 0.8896, 0.8282, 0.8463], ["O", 0.395, 0.1792, 0.6042], ["Ga", 0.2453, 0.0974, 0.6793], ["Ga", 0.2706, 0.2662, 0.6073], ["O", 0.233, 0.6273, 0.6656], ["Ta", 0.9799, 0.4314, 0.5932], ["O", 0.4566, 0.5662, 0.6453], ["Ga", 0.3666, 0.6351, 0.5281], ["O", 0.6495, 0.6179, 0.6124], ["O", 0.325, 0.4311, 0.9101], ["Ga", 0.4272, 0.2354, 0.7208], ["O", 0.0825, 0.6404, 0.4572], ["O", 0.7272, 0.2301, 0.7197], ["Ga", 0.4218, 0.4602, 0.5987], ["O", 0.8486, 0.3345, 0.5639], ["O", 0.5294, 0.3733, 0.8708], ["O", 0.8665, 0.0899, 0.6096], ["O", 0.4697, 0.1679, 0.5242], ["Ga", 0.3063, 0.7725, 0.7568], ["O", 0.0638, 0.4276, 0.6495], ["O", 0.9342, 0.0008, 0.95], ["O", 0.3261, 0.3542, 0.9824], ["O", 0.1362, 0.392, 0.7554], ["Ga", 0.2861, 0.4036, 0.5077], ["Ga", 0.6326, 0.4523, 0.8411], ["O", 0.889, 0.9861, 0.8265], ["Ga", 0.4579, 0.8981, 0.5967], ["O", 0.3005, 0.2472, 0.8778], ["Ga", 0.8004, 0.915, 0.7087], ["Ga", 0.236, 0.5587, 0.9093], ["O", 0.9799, 0.2062, 0.6937], ["O", 0.0963, 0.1304, 0.9927], ["O", 0.7824, 0.5957, 0.9421]]}, "structure_after_r2scan": {"lattice_angstrom": [[12.219, 0.0, 0.0], [0.0, 12.219, 0.0], [0.0, 0.0, 34.498]], "sites_fractional": [["In", 0.0074, 0.9861, 0.4416], ["In", 0.2125, 0.2169, 0.4371], ["In", 0.9929, 0.4982, 0.4358], ["In", 0.2171, 0.7268, 0.4311], ["In", 0.5162, 0.0202, 0.4609], ["In", 0.7743, 0.261, 0.4389], ["In", 0.5137, 0.5076, 0.4438], ["In", 0.7626, 0.7558, 0.4444], ["As", 0.1241, 0.3728, 0.3958], ["As", 0.3799, 0.1182, 0.405], ["As", 0.1261, 0.879, 0.3906], ["As", 0.3777, 0.6206, 0.3994], ["As", 0.6282, 0.3729, 0.3994], ["As", 0.8811, 0.1162, 0.3982], ["As", 0.6234, 0.8857, 0.4064], ["As", 0.871, 0.6293, 0.3956], ["In", 0.9972, 0.2464, 0.353], ["In", 0.2612, 0.0078, 0.3535], ["In", 0.9975, 0.7486, 0.3519], ["In", 0.2519, 0.4992, 0.3532], ["In", 0.4972, 0.2462, 0.3568], ["In", 0.7453, 0.9972, 0.3559], ["In", 0.5064, 0.7578, 0.3574], ["In", 0.7464, 0.4993, 0.3541], ["As", 0.125, 0.125, 0.3099], ["As", 0.375, 0.375, 0.3099], ["As", 0.125, 0.625, 0.3099], ["As", 0.375, 0.875, 0.3099], ["As", 0.625, 0.125, 0.3099], ["As", 0.875, 0.375, 0.3099], ["As", 0.625, 0.625, 0.3099], ["As", 0.875, 0.875, 0.3099], ["In", 0.0, 0.0, 0.2656], ["In", 0.25, 0.25, 0.2656], ["In", 0.0, 0.5, 0.2656], ["In", 0.25, 0.75, 0.2656], ["In", 0.5, 0.0, 0.2656], ["In", 0.75, 0.25, 0.2656], ["In", 0.5, 0.5, 0.2656], ["In", 0.75, 0.75, 0.2656], ["As", 0.125, 0.375, 0.2214], ["As", 0.375, 0.125, 0.2214], ["As", 0.125, 0.875, 0.2214], ["As", 0.375, 0.625, 0.2214], ["As", 0.625, 0.375, 0.2214], ["As", 0.875, 0.125, 0.2214], ["As", 0.625, 0.875, 0.2214], ["As", 0.875, 0.625, 0.2214], ["In", 0.0, 0.25, 0.1771], ["In", 0.25, 0.0, 0.1771], ["In", 0.0, 0.75, 0.1771], ["In", 0.25, 0.5, 0.1771], ["In", 0.5, 0.25, 0.1771], ["In", 0.75, 0.0, 0.1771], ["In", 0.5, 0.75, 0.1771], ["In", 0.75, 0.5, 0.1771], ["As", 0.125, 0.125, 0.1328], ["As", 0.375, 0.375, 0.1328], ["As", 0.125, 0.625, 0.1328], ["As", 0.375, 0.875, 0.1328], ["As", 0.625, 0.125, 0.1328], ["As", 0.875, 0.375, 0.1328], ["As", 0.625, 0.625, 0.1328], ["As", 0.875, 0.875, 0.1328], ["In", 0.0033, 0.9964, 0.0895], ["In", 0.2547, 0.247, 0.0893], ["In", 0.9998, 0.5008, 0.0891], ["In", 0.2485, 0.7494, 0.0874], ["In", 0.506, 0.9957, 0.0886], ["In", 0.7426, 0.2534, 0.0876], ["In", 0.5057, 0.4976, 0.087], ["In", 0.7477, 0.7479, 0.086], ["As", 0.1459, 0.3916, 0.0482], ["As", 0.3727, 0.1144, 0.0453], ["As", 0.1245, 0.8773, 0.0431], ["As", 0.3816, 0.6262, 0.043], ["As", 0.6368, 0.3825, 0.037], ["As", 0.8716, 0.1193, 0.0469], ["As", 0.642, 0.8938, 0.0414], ["As", 0.8595, 0.5996, 0.0434], ["In", 0.0099, 0.2557, 0.0179], ["In", 0.2514, 0.0027, 0.9939], ["In", 0.9758, 0.7517, 0.0114], ["In", 0.2623, 0.5101, 0.994], ["In", 0.48, 0.2627, 0.0065], ["In", 0.8081, 0.9887, 0.9898], ["In", 0.4907, 0.7838, 0.0064], ["In", 0.7913, 0.4598, 0.9814], ["O", 0.5935, 0.3967, 0.5952], ["O", 0.1731, 0.8274, 0.4829], ["Ta", 0.2982, 0.2679, 0.9347], ["Ga", 0.266, 0.999, 0.7895], ["Ta", 0.4533, 0.4699, 0.7676], ["Ga", 0.0465, 0.5607, 0.8454], ["Ga", 0.3398, 0.7787, 0.9414], ["O", 0.3063, 0.7476, 0.5406], ["O", 0.6345, 0.6466, 0.6915], ["Ga", 0.5423, 0.6656, 0.603], ["O", 0.8052, 0.9972, 0.7492], ["O", 0.2538, 0.5316, 0.519], ["O", 0.7072, 0.5209, 0.5359], ["O", 0.491, 0.606, 0.4963], ["Ta", 0.7565, 0.0075, 0.6175], ["O", 0.3527, 0.5943, 0.7745], ["O", 0.1436, 0.2709, 0.935], ["O", 0.3198, 0.3986, 0.6216], ["O", 0.3407, 0.6275, 0.8623], ["O", 0.4207, 0.0429, 0.6722], ["Ga", 0.1963, 0.9406, 0.8841], ["O", 0.771, 0.7887, 0.831], ["Ga", 0.1328, 0.9079, 0.7202], ["Ga", 0.034, 0.7502, 0.4878], ["Ga", 0.674, 0.86, 0.5404], ["O", 0.2883, 0.6406, 0.9471], ["O", 0.5599, 0.7851, 0.5659], ["O", 0.1568, 0.4884, 0.9462], ["Ga", 0.7996, 0.203, 0.9244], ["O", 0.5826, 0.8922, 0.7212], ["O", 0.6344, 0.9878, 0.5142], ["O", 0.4008, 0.9002, 0.481], ["O", 0.5763, 0.99, 0.6124], ["O", 0.2223, 0.0234, 0.5232], ["Ga", 0.3541, 0.0947, 0.5542], ["Ga", 0.4806, 0.2806, 0.5147], ["O", 0.5356, 0.9754, 0.919], ["O", 0.1323, 0.5947, 0.799], ["O", 0.2544, 0.1616, 0.7955], ["Ga", 0.1145, 0.5654, 0.5398], ["O", 0.9973, 0.7323, 0.9515], ["O", 0.1292, 0.0932, 0.8896], ["Ga", 0.597, 0.3563, 0.9231], ["Ga", 0.6015, 0.5081, 0.6759], ["Ga", 0.904, 0.177, 0.5802], ["O", 0.6896, 0.7479, 0.9164], ["Ga", 0.0203, 0.8622, 0.9261], ["Ta", 0.0352, 0.4586, 0.7608], ["O", 0.777, 0.3514, 0.8356], ["O", 0.5906, 0.6959, 0.7823], ["O", 0.4904, 0.7515, 0.9453], ["O", 0.1847, 0.7719, 0.7386], ["Ga", 0.6427, 0.6225, 0.5036], ["O", 0.511, 0.4806, 0.7192], ["O", 0.7229, 0.1006, 0.9558], ["O", 0.3933, 0.3549, 0.552], ["O", 0.7141, 0.7562, 0.5048], ["Ga", 0.5917, 0.1055, 0.9271], ["O", 0.9019, 0.3823, 0.4673], ["O", 0.1874, 0.967, 0.678], ["Ga", 0.7352, 0.2, 0.8421], ["Ga", 0.694, 0.1049, 0.7524], ["O", 0.1549, 0.9464, 0.9399], ["O", 0.3111, 0.1272, 0.9507], ["O", 0.5864, 0.4969, 0.9404], ["O", 0.8253, 0.8209, 0.9859], ["O", 0.676, 0.1395, 0.8018], ["O", 0.7437, 0.3396, 0.9374], ["O", 0.0126, 0.5928, 0.7377], ["O", 0.9448, 0.1472, 0.7733], ["Ga", 0.2103, 0.5015, 0.6365], ["O", 0.9911, 0.8054, 0.7927], ["Ga", 0.2089, 0.1625, 0.8485], ["O", 0.8741, 0.1921, 0.8675], ["Ga", 0.5212, 0.1179, 0.637], ["Ta", 0.0616, 0.103, 0.9402], ["O", 0.2117, 0.1933, 0.6448], ["O", 0.7689, 0.7746, 0.7333], ["O", 0.3232, 0.8115, 0.8047], ["O", 0.9727, 0.4033, 0.893], ["O", 0.6674, 0.5971, 0.4522], ["O", 0.203, 0.287, 0.4933], ["O", 0.9772, 0.9075, 0.7232], ["Ta", 0.9514, 0.3184, 0.8502], ["O", 0.9782, 0.4477, 0.8135], ["O", 0.6213, 0.2702, 0.5289], ["O", 0.7632, 0.8976, 0.5802], ["O", 0.1212, 0.9862, 0.7685], ["O", 0.3734, 0.9458, 0.5659], ["O", 0.765, 0.1179, 0.5652], ["Ga", 0.6666, 0.598, 0.9154], ["Ga", 0.3794, 0.7709, 0.8513], ["O", 0.3434, 0.9498, 0.7473], ["O", 0.3067, 0.1839, 0.7166], ["O", 0.0003, 0.198, 0.5379], ["Ga", 0.4017, 0.3637, 0.8622], ["O", 0.9507, 0.388, 0.9813], ["O", 0.5306, 0.7869, 0.8596], ["O", 0.0853, 0.2587, 0.8404], ["O", 0.3536, 0.4246, 0.8172], ["O", 0.3145, 0.842, 0.8934], ["O", 0.4435, 0.5796, 0.5742], ["O", 0.5246, 0.2516, 0.6737], ["Ta", 0.7249, 0.4704, 0.5855], ["O", 0.027, 0.4325, 0.5403], ["O", 0.5797, 0.4579, 0.7951], ["O", 0.1203, 0.5319, 0.5931], ["Ga", 0.4666, 0.9818, 0.72], ["O", 0.6733, 0.1797, 0.8897], ["O", 0.2598, 0.0112, 0.8421], ["Ga", 0.2592, 0.2655, 0.759], ["Ga", 0.2713, 0.556, 0.8219], ["O", 0.9313, 0.8426, 0.4665], ["Ga", 0.5691, 0.8357, 0.9105], ["O", 0.9309, 0.3723, 0.7394], ["Ga", 0.6801, 0.2639, 0.6739], ["Ga", 0.9232, 0.3219, 0.5155], ["Ta", 0.9576, 0.9944, 0.7752], ["O", 0.6783, 0.1461, 0.6402], ["O", 0.9838, 0.2714, 0.6138], ["Ga", 0.0769, 0.2543, 0.6563], ["Ta", 0.6202, 0.7456, 0.7315], ["O", 0.777, 0.9292, 0.6633], ["O", 0.5443, 0.1071, 0.7375], ["O", 0.6402, 0.1432, 0.4618], ["O", 0.1712, 0.5064, 0.8647], ["Ta", 0.693, 0.1409, 0.516], ["O", 0.5146, 0.2369, 0.9434], ["O", 0.2335, 0.1911, 0.5633], ["Ga", 0.3975, 0.6656, 0.6685], ["O", 0.9496, 0.6621, 0.8543], ["O", 0.8744, 0.5055, 0.6107], ["O", 0.4076, 0.3207, 0.7559], ["O", 0.3441, 0.8616, 0.9857], ["Ta", 0.2907, 0.884, 0.5156], ["Ga", 0.0451, 0.3935, 0.9405], ["O", 0.9428, 0.2006, 0.9404], ["O", 0.0987, 0.1146, 0.4666], ["Ga", 0.0727, 0.7072, 0.7665], ["O", 0.7057, 0.4072, 0.6644], ["O", 0.4566, 0.7666, 0.6318], ["O", 0.0725, 0.8568, 0.8744], ["O", 0.4237, 0.3764, 0.4769], ["O", 0.0314, 0.6829, 0.5337], ["O", 0.4316, 0.7289, 0.7165], ["O", 0.8222, 0.2031, 0.4954], ["Ga", 0.1391, 0.1588, 0.5191], ["Ga", 0.6424, 0.7148, 0.8324], ["Ga", 0.8352, 0.7394, 0.9397], ["O", 0.666, 0.5811, 0.86], ["Ga", 0.9099, 0.2257, 0.7284], ["O", 0.8787, 0.8372, 0.8995], ["Ta", 0.9155, 0.8128, 0.8456], ["O", 0.4177, 0.1644, 0.601], ["Ga", 0.2707, 0.085, 0.6771], ["Ga", 0.2963, 0.2564, 0.6054], ["O", 0.2614, 0.6101, 0.6651], ["Ta", 0.9923, 0.424, 0.5965], ["O", 0.4861, 0.5521, 0.6441], ["Ga", 0.3777, 0.6233, 0.5297], ["O", 0.6773, 0.6006, 0.6078], ["O", 0.3499, 0.4196, 0.9081], ["Ga", 0.456, 0.2199, 0.7186], ["O", 0.0883, 0.6333, 0.4564], ["O", 0.7587, 0.2094, 0.718], ["Ga", 0.4495, 0.4424, 0.5961], ["O", 0.8511, 0.3457, 0.5653], ["O", 0.5535, 0.3648, 0.8697], ["O", 0.8978, 0.068, 0.6172], ["O", 0.4388, 0.1355, 0.5119], ["Ga", 0.3326, 0.75, 0.7564], ["O", 0.0915, 0.4074, 0.6472], ["O", 0.953, 0.9908, 0.9488], ["O", 0.3406, 0.3468, 0.9808], ["O", 0.1675, 0.3823, 0.7541], ["Ga", 0.2993, 0.3902, 0.5096], ["Ga", 0.6573, 0.4419, 0.8395], ["O", 0.9175, 0.9709, 0.8259], ["Ga", 0.4795, 0.8835, 0.5969], ["O", 0.3226, 0.2359, 0.8762], ["Ga", 0.8299, 0.8921, 0.7097], ["Ga", 0.26, 0.5463, 0.907], ["O", 0.0199, 0.1888, 0.697], ["O", 0.111, 0.1229, 0.9913], ["O", 0.8035, 0.5876, 0.9404]]}, "definitions": "The barrier for holes is the channel's valence edge less the insulator's, and that for electrons is the insulator's conduction edge less the channel's. By our own rule, the glass's valence edge passes over one filled level for every 20 anions, which in oxides usually puts it 0.2 to 0.7 eV under the highest, and with nitrogen can put it further. Its conduction edge passes over up to as many empty levels that are spread over fewer than ten atoms.", "run_times": ["r²SCAN and HSE06 on the channel's crystal in our DFT code (8 atoms): 52 s on 16 vCPUs (AMD EPYC).", "melt, quench and vibrations of the glass with PET-MAD, 6 runs (119 atoms): 1,304 to 4,100 s each on 4 vCPUs (AMD EPYC, Intel Xeon).", "r²SCAN relaxation of the glass in our DFT code, 6 runs (119 atoms): 457 to 924 s each on 16 vCPUs (AMD EPYC, Intel Xeon).", "levels of the glass in our DFT code, once with HSE06 and twice with dielectric-dependent PBE0, 6 runs (119 atoms): 410 to 1,255 s each on 16 vCPUs (AMD EPYC, Intel Xeon).", "melt and quench of the insulator on the channel with PET-MAD, 10 runs (273 atoms): 651 to 1,798 s each on 16 vCPUs (AMD EPYC, Intel Xeon).", "r²SCAN relaxation of the stack in our DFT code, 10 runs (273 atoms): 315 to 764 s each on 16 vCPUs (AMD EPYC, Intel Xeon)."]}